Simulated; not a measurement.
{"formula": "Nb6InSi", "space_group": "Pm-3", "property": "optical response and colour of a metal", "method": {"name": "r²SCAN", "program": "dft", "known_error": "In our tests on 21 metals, its reflectance near 633 nm missed the measured one by 4 percentage points in the median, but by 19 to 28 in copper, TiN and AuAl₂, and in an earlier test by 38 in VN."}, "notes": ["The spectrum is that of independent particles, without local fields or spin–orbit coupling. The free electrons' damping isn't calculated, but taken as 0.1 eV. The transitions between bands are smeared by 0.1 eV, and their lifetimes, which would smooth peaks and dips, are left out.", "A reflectance is a flat surface's at normal incidence, and the colour is that of its mirror reflection in daylight. They and ε are means over polarisations. The film is free-standing and has that mean ε, and the sunlight is AM1.5G. The sphere is far smaller than the wavelength, and a value for a range is a mean over photon energy. The dip is the lowest clear local minimum from 390 to 750 nm, and its place is only rough.", "The lowest plasmon is taken as the first energy at which ε₁ rises through zero with an ε₂ under 2, or under 5 if that zero is sharp. The strongest peak of energy loss can lie far higher. Over 8 eV ε₁ often grazes zero, so the plasmon can be many eV wide, and another zero could have counted. Its energy hasn't been tested against measurement."], "values": {"unscreened_plasma_energy_of_free_electrons_eV": 3.95, "lowest_plasmon_eV": 19.31, "interband_onset_eV": null, "reflectance_percent": {"450 nm": 53, "550 nm": 56, "633 nm": 56, "650 nm": 55}, "permittivity_at_633_nm": {"ε1": 2.1, "ε2": 24}, "dip_in_reflectance": {"wavelength_nm": 480, "reflectance_percent": 52}, "interband_ε2": {"0.5 eV": 105, "0.75 eV": 61, "1 eV": 37, "1.25 eV": 39, "1.5 eV": 30, "2 eV": 25, "3 eV": 22, "5 eV": 10}, "colour_CIELAB": {"L*": 79, "a*": 0, "b*": 2, "C*": 3}, "sunlight_absorbed_by_an_opaque_piece_percent": 38, "daylight_through_a_10_nm_film_percent": 19, "absorption_of_a_small_sphere_in_water_um2_per_um3": {"400 to 700 nm": 12, "700 to 1350 nm": 4.5}, "mean_interband_ε2_from_800_to_2500_nm": 50}, "structure": {"cell": {"a": 5.206}, "sites": [["Nb", "6f", 0.2599, 0, 0.5], ["In", "1a", 0, 0, 0], ["Si", "1b", 0.5, 0.5, 0.5]], "relaxed_in": "r²SCAN", "starting_structure": "a guess, made by putting other elements into a structure that a learned potential had relaxed, and scaling its cell"}, "ground_state": {"method": "r²SCAN", "program": "dft", "energy_above_hull_meV_per_atom": 81, "magnetic_order": "none"}, "notes_on_the_results": {"notes": ["The mean ε₁ first rises through zero at 1.81 eV, but with an ε₂ of 22 that is too damped to count as a plasmon. The lowest zero that is sharp, or has little loss, is the plasmon at 19.31 eV.", "The mean ε₂ of the transitions between bands is already over 1 at 0.3 eV, the lowest energy that is looked at, so no onset is given. A clear window, in which it stays under 1 just above the plasmon, is looked for only where the plasmon lies under 5 eV.", "The absorption of a small sphere of it in water has no strong, clear peak between 0.5 and 5 eV, but rises to 51 μm² per μm³ by 5 eV. The sphere's plasmon needs ε₁ near −3.5 and a small ε₂."]}, "run_times": {"this_property": ["r²SCAN single point with independent-particle optics (8 atoms, 432 k-points, 121 bands, k·p interpolation between the k-points): 37 s on 4 vCPUs (AMD EPYC)."]}}